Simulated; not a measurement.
{"formula": "ZnV3O(PO4)3", "space_group": "P2_1/m", "property": "electric field gradients and quadrupole couplings", "method": {"name": "r²SCAN+U (U = 1 eV on V)", "program": "dft", "known_error": "In our tests on 74 crystals, none a known magnet or with a U, 83 quadrupole couplings lay typically 10% from the measured ones, but small ones can be far off, and in four salts with nearly degenerate d orbitals Fe's Mössbauer splittings were mostly 1.6 to 3 times too large."}, "notes": ["The gradients are for atoms at rest. Vzz is the tensor's principal value of largest size. A coupling is the size of eQVzz/h, for the isotope's tabulated quadrupole moment Q (Stone, IAEA, INDC(NDS)-0833, 2021). A site's number counts its element's sites in the structure's order.", "The gradients are those of the magnetic state, whose order, uneven filling of the orbitals or slight distortion can give a site a gradient or an asymmetry that the structure's symmetry forbids. Where it makes a site's atoms differ, the largest is given. An NQR line leaves out the hyperfine field of that order, which would split it.", "The remaining notes are on the crystal's structure and ground state.", "In our tests on oxides, the gap in r²SCAN with a U missed measured ones by 0.5 eV on average, and was about as often too wide as too narrow.", "r²SCAN+U can choose the wrong magnetic order, or give one to a crystal that really has none."], "caution": "Some of these results are doubtful; see the notes after them.", "structure": {"cell": {"a": 7.55, "b": 6.409, "c": 9.812, "beta": 101.03}, "sites": [["Zn", "2e", 0.3768, 0.25, 0.8006], ["V", "2a", 0, 0, 0], ["V", "2e", 0.3501, 0.25, 0.2061], ["V", "2e", 0.7825, 0.25, 0.4227], ["P", "2e", 0.2188, 0.25, 0.5054], ["P", "2e", 0.6735, 0.25, 0.096], ["P", "2e", 0.7333, 0.25, 0.7571], ["O", "2e", 0.0277, 0.25, 0.4168], ["O", "2e", 0.1201, 0.25, 0.0985], ["O", "2e", 0.3493, 0.25, 0.4043], ["O", "2e", 0.4798, 0.25, 0.0104], ["O", "2e", 0.6257, 0.25, 0.2433], ["O", "2e", 0.7737, 0.25, 0.6117], ["O", "2e", 0.9147, 0.25, 0.8618], ["O", "4f", 0.2171, 0.5512, 0.9144], ["O", "4f", 0.2506, 0.0654, 0.6082], ["O", "4f", 0.3838, 0.5645, 0.2166]], "relaxed_in": "r²SCAN+U (U = 1 eV on V)", "starting_structure": "a calculated one from the Alexandria database"}, "values": {"sites": {"Zn": {"Vzz_1e21_V_per_m2": -4.83, "asymmetry": 0.19, "isotope": "67Zn", "quadrupole_coupling_size_MHz": 14.2, "highest_NQR_line_MHz": 4.24}, "V1": {"Vzz_1e21_V_per_m2": -6.5, "asymmetry": 0.3, "Vzz_axis": "at 55° to its shortest bond (to O)", "isotope": "51V", "quadrupole_coupling_size_MHz": 8.17, "highest_NQR_line_MHz": 1.73}, "V2": {"Vzz_1e21_V_per_m2": 10.6, "asymmetry": 0.98, "isotope": "51V", "quadrupole_coupling_size_MHz": 13.3, "highest_NQR_line_MHz": 2.56}, "V3": {"Vzz_1e21_V_per_m2": -11.3, "asymmetry": 0.81, "Vzz_axis": "along b (towards a neighbouring O)", "isotope": "51V", "quadrupole_coupling_size_MHz": 14.2, "highest_NQR_line_MHz": 2.84}, "P1": {"Vzz_1e21_V_per_m2": 1.16, "asymmetry": 0.78}, "P2": {"Vzz_1e21_V_per_m2": 2.99, "asymmetry": 0.19}, "P3": {"Vzz_1e21_V_per_m2": -0.47, "asymmetry": 0.75}, "O1": {"Vzz_1e21_V_per_m2": 9.9, "asymmetry": 0.47, "isotope": "17O", "quadrupole_coupling_size_MHz": 6.13, "highest_NQR_line_MHz": 1.77}, "O2": {"Vzz_1e21_V_per_m2": -0.9, "asymmetry": 0.94, "isotope": "17O", "quadrupole_coupling_size_MHz": 0.557, "highest_NQR_line_MHz": 0.149}, "O3": {"Vzz_1e21_V_per_m2": 9.92, "asymmetry": 0.48, "isotope": "17O", "quadrupole_coupling_size_MHz": 6.14, "highest_NQR_line_MHz": 1.77}, "O4": {"Vzz_1e21_V_per_m2": 9.08, "asymmetry": 0.91, "isotope": "17O", "quadrupole_coupling_size_MHz": 5.62, "highest_NQR_line_MHz": 1.51}, "O5": {"Vzz_1e21_V_per_m2": -9.35, "asymmetry": 0.86, "isotope": "17O", "quadrupole_coupling_size_MHz": 5.79, "highest_NQR_line_MHz": 1.57}, "O6": {"Vzz_1e21_V_per_m2": 9.88, "asymmetry": 0.27, "isotope": "17O", "quadrupole_coupling_size_MHz": 6.11, "highest_NQR_line_MHz": 1.81}, "O7": {"Vzz_1e21_V_per_m2": 8.43, "asymmetry": 0.76, "isotope": "17O", "quadrupole_coupling_size_MHz": 5.22, "highest_NQR_line_MHz": 1.44}, "O8": {"Vzz_1e21_V_per_m2": 8.79, "asymmetry": 0.44, "isotope": "17O", "quadrupole_coupling_size_MHz": 5.44, "highest_NQR_line_MHz": 1.58}, "O9": {"Vzz_1e21_V_per_m2": 7.75, "asymmetry": 0.91, "isotope": "17O", "quadrupole_coupling_size_MHz": 4.8, "highest_NQR_line_MHz": 1.29}, "O10": {"Vzz_1e21_V_per_m2": 8.28, "asymmetry": 0.88, "isotope": "17O", "quadrupole_coupling_size_MHz": 5.12, "highest_NQR_line_MHz": 1.38}}}, "ground_state": {"method": "r²SCAN+U", "program": "dft", "energy_above_hull_meV_per_atom": 70, "magnetic_order": "ferrimagnetic", "kind_of_order_is_decided_in_this_method": false}, "notes_on_the_results": {"notes": ["By Löwdin's projections, V1's d orbitals hold 3.18 electrons, and dxy + dx²−y² − (dxz + dyz)/2 − dz² is −0.45, with z along the axis of Vzz; V2's d orbitals hold 3.21 electrons, and dxy + dx²−y² − (dxz + dyz)/2 − dz² is +0.43, with z along the axis of Vzz; V3's d orbitals hold 3.17 electrons, and dxy + dx²−y² − (dxz + dyz)/2 − dz² is −0.76, with z along the axis of Vzz. These counts move charge from anions to cations, so they compare only between sites with like neighbours, and to about 0.03 electron. A positive imbalance makes Vzz more positive, but uneven p orbitals, which aren't counted, often outweigh it.", "Where the asymmetry is near 1, Vzz's sign and axis say little.", "The remaining notes are on the crystal's structure and ground state.", "The magnetic order is undecided, since the lowest states are too close to rank with confidence.", "The electrons with a U may settle in several states, and this is the lowest that a search found in this cell."]}, "run_times": {"this_property": ["r²SCAN+U single point with electric field gradients (40 atoms, 96 k-points, spin-polarised): 2.2 min on 16 vCPUs (Intel Xeon).", "r²SCAN+U single point (40 atoms, 96 k-points, spin-polarised): 51 s on 16 vCPUs (AMD EPYC).", "Together these used 49 vCPU-minutes."]}}